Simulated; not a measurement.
{"formula": "NbS3", "space_group": "P2_1/c", "property": "band gap under pressure", "method": {"name": "r²SCAN+rVV10, from cells of slightly less and more volume with the shape and atoms relaxed, at 0 K", "program": "dft", "known_error": "In our tests of r²SCAN on nine mostly stiff crystals without moments, the gap's dE/d ln V was on average 1.0 eV from the measured one and its dE/dP 7 meV per GPa, though a soft crystal's error per GPa can be many times that."}, "notes": ["Its molecules, chains or layers are only weakly bound to one another, so the modulus, and any slope per GPa, is rough."], "caution": "The crystal's structure or ground state is in some doubt; see the notes after the results.", "values": {"gap_slope_with_pressure_meV_per_GPa": -55.8, "gap_slope_with_log_volume_eV": 2.2, "least_direct_gap_slope_with_log_volume_eV": 1.78, "hydrostatic_bulk_modulus_GPa": 39.4}, "structure": {"cell": {"a": 6.755, "b": 4.995, "c": 18.222, "beta": 90.07}, "sites": [["Nb", "4e", 0.0973, 0.1346, 0.1723], ["Nb", "4e", 0.3508, 0.6351, 0.3231], ["S", "4e", 0.1144, 0.6348, 0.2184], ["S", "4e", 0.1328, 0.0729, 0.9184], ["S", "4e", 0.1324, 0.6701, 0.9219], ["S", "4e", 0.3661, 0.135, 0.272], ["S", "4e", 0.3763, 0.1646, 0.5928], ["S", "4e", 0.3772, 0.5673, 0.5937]], "relaxed_in": "r²SCAN+rVV10", "starting_structure": "a calculated one from the Open Quantum Materials Database"}, "ground_state": {"method": "r²SCAN+rVV10", "program": "dft", "energy_above_hull_meV_per_atom": 21, "band_gap_eV": 0.47, "magnetic_order": "none"}, "notes_on_the_results": {"notes": ["With 2% less and more volume (steps of 0.02 in ln V), and the shape and atoms relaxed, the pressure changes by +0.89 and −0.68 GPa, which is a bulk modulus of 39.4 GPa. Each 1% of volume changes a by 0.09%, b by 0.22% and c by 0.69%, and the angles too.", "The r²SCAN+rVV10 gap changes by −48 meV when squeezed and by +40 meV when stretched, so dE/d ln V is 2.20 eV and dE/dP is −55.8 meV per GPa.", "The least direct gap changes by −39 meV when squeezed and by +32 meV when stretched, so its dE/d ln V is 1.78 eV and its dE/dP is −45.3 meV per GPa.", "The remaining notes are on the crystal's structure and ground state.", "The crystal lies 21 meV per atom above another structure of this formula, one from the Materials Project in space group P2_1/m.", "In r²SCAN+rVV10, a gap as narrow as this crystal's is often half the real one, or less."]}, "run_times": {"this_property": ["r²SCAN+rVV10 relaxation in a fixed cell, 7 runs (32 atoms, 60 k-points): from 17 s (1 step) to 64 s (6 steps) on 16 vCPUs (AMD EPYC), summing to 4.8 min.", "r²SCAN+rVV10 single point with band energies, 3 runs (32 atoms, 40 k-points): from 20 s to 23 s (both of those: bands at 42 k-points) on 16 vCPUs (AMD EPYC), summing to 64 s.", "Together these used 94 vCPU-minutes."]}}